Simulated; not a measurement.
{"formula": "GaAs", "space_group": "F-43m", "property": "a dopant's or impurity's charge states, levels and formation energy", "of": {"defect": "Cd on Ga's site"}, "series": ["Guests on Ga's site in GaAs (F-43m)", "Cd on Ga's site in different crystals"], "results": {"r²SCAN": {"method": {"name": "r²SCAN supercell at one k-point, searched from several starting structures in PBEsol, corrected for its size, and set against HSE06's band edges, with the energies of the states that are stable or nearly so from a larger supercell of 128 atoms at four k-points", "program": "VASP 6.6.1 for the supercells and the alignment of the band edges, and our DFT code for the host's permittivities, gap in HSE06 and competing phases, with our own scripts for the search, the relaxations and the size correction", "known_error": "As it's run here, 23 levels of single acceptors were 0.20 eV from measured ones on average, or 48% of their mean depth, and mostly too deep. It gave no value for 1 more, which may be the harder ones. The tests of the method as it's run here weren't blind: the calculation, and our rules for which values count, were refined after results on those cases had been seen, though nothing was fitted to them. With earlier builds and no larger supercell, a blind test missed our pass mark on 15 acceptors, whose depths were 0.20 eV from measured ones on average (75% of the mean depth), and mostly too large. Formation energies were checked only for 8 interstitial 3d metals in Si, and were 0.43 eV (16%) from measured ones on average, and mostly too low.", "formation_energies": "They are VASP's, all lowered by 0.01 eV, which is our DFT code's difference from it on single points at a charge of −1, each with its own elements. That is because VASP's PAW files here are lighter."}, "values": {"host_band_gap_in_HSE06_eV": 1.36, "stable_charges": [0, -1], "transition_levels": [{"charges": "0/-1", "rests_on": "a hydrogen-like model with r²SCAN's band mass", "above_valence_band_eV": 0.03, "below_conduction_band_eV": 1.33, "kind": "shallow acceptor"}], "formation_energy_with_fermi_level_at_valence_band_top_eV": {"0": 0.98, "-1": 1.01}, "formation_energy_with_fermi_level_in_mid_gap_eV": 0.33, "growth_for_these_energies": {"favours_the_defect": "most", "chemical_potentials_from_elements_at_0_K_eV": {"Cd": -0.23, "Ga": -0.8}, "in_equilibrium_with": ["solid CdAs₂ from the Materials Project", "solid Cd₃As₂ from the Materials Project"]}}, "bader_charges": {"method": "Bader's partition of r²SCAN's density in our DFT code, on VASP's structures and spins, in units of e. They are usually much smaller than formal charges.", "by_the_cell's_charge": {"−1": {"guest": 0.5, "atom_that_it_replaces": 0.77, "nearest_neighbours": [{"element": "As", "count": 4, "mean_charge": -0.79, "in_the_perfect_crystal": -0.77}]}}}, "second_code": {"method": "Our DFT code repeated the stable states in r²SCAN as single points on VASP's structures and spins, with its own PAW files and its own energies of the elements. It then searched each for a lower electronic state, with the spin free and the atoms held. The structures, the band edges, any change in a larger supercell and any hydrogen-like estimate are taken from the first calculation, so those aren't checked.", "formation_energy_from_the_elements_in_mid_gap": {"VASP_eV": 0.91, "dft_eV": 0.9, "difference_as_percent": -1.3}, "search_by_charge": {"−1": "It found no state more than 0.05 eV lower."}}}, "HSE06": {"method": {"name": "HSE06 supercell at one k-point, with the atoms relaxed from where r²SCAN left them after a search in PBEsol, and corrected for its size, with r²SCAN's changes of energy in a larger supercell of 128 atoms at four k-points", "program": "Our DFT code, after the semilocal runs in VASP 6.6.1, with our own scripts for the search, the relaxations and the size correction", "known_error": "As it's run here, 22 levels of single acceptors were 0.12 eV from measured ones on average, or 29% of their mean depth. It gave no value for 2 more, which may be the harder ones. The tests of the method as it's run here weren't blind: the calculation, and our rules for which values count, were refined after results on those cases had been seen, though nothing was fitted to them."}, "values": {"host_band_gap_eV": 1.36, "stable_charges": [0, -1], "transition_levels": [{"charges": "0/-1", "above_valence_band_eV": 0.22, "below_conduction_band_eV": 1.13, "doubt": "Its hole may be widely spread, which in so small a cell makes it too deep"}]}}, "DD-RSH-CAM": {"method": {"name": "DD-RSH-CAM supercell at one k-point, with the atoms relaxed from where r²SCAN left them after a search in PBEsol, and corrected for its size, with r²SCAN's changes of energy in a larger supercell of 128 atoms at four k-points", "program": "Our DFT code, after the semilocal runs in VASP 6.6.1, with our own scripts for the search, the relaxations and the size correction", "known_error": "As it's run here, 20 levels of single acceptors were 0.53 eV from measured ones on average, or 122% of their mean depth, and mostly too deep. We count that as a miss. It gave no value for 4 more, which may be the harder ones. The tests of the method as it's run here weren't blind: the calculation, and our rules for which values count, were refined after results on those cases had been seen, though nothing was fitted to them."}, "values": {"host_band_gap_eV": 1.57, "stable_charges": [0, -1], "transition_levels": [{"charges": "0/-1", "above_valence_band_eV": 0.29, "below_conduction_band_eV": 1.28, "doubt": "Its hole may be widely spread, which in so small a cell makes it too deep"}]}}}, "agreement": "The functionals r²SCAN, HSE06 and DD-RSH-CAM agree that this defect can turn negative (an acceptor level), and that it is stable at a charge of 0 and −1. A level counts here however deep it is, and needn't dope the crystal. The one level that can be compared is (0/−1): r²SCAN, HSE06 and DD-RSH-CAM put it 2%, 16% and 18% of the way up their gaps, and differ by 16% of the gap. In r²SCAN it is taken as shallow, with a hydrogen-like model's depth. These results aren't independent: the hybrids start from r²SCAN's structures and spins, or from each other's, and try no other charge, and r²SCAN takes HSE06's band edges.", "formation_energy_from_the_elements_in_mid_gap": {"about": "The guest comes from its element at 0 K, and any atom that it replaces returns to its own, so no compound limits their chemical potentials. The Fermi level is in the middle of HSE06's gap, and each method has its own lowest charge there. The elements have r²SCAN's structures and magnetic orders in each method, but for weak moments and moves worth under 0.05 eV, and any change that r²SCAN found in a larger supercell is added in each. Unless it's noted otherwise, the r²SCAN and rev-vdW-DF2 values are VASP's, shifted by our DFT code's difference from it on single points in r²SCAN. The HSE06 value comes from the same code and supercells as its levels, with no dispersion forces. The rev-vdW-DF2 value comes from single points in VASP on r²SCAN's structures and spins, at each charge within 0.5 eV of the lowest in r²SCAN. HSE06's and rev-vdW-DF2's formation energies haven't been checked against measurements.", "r²SCAN": {"program": "VASP, shifted towards our DFT code", "charge": -1, "energy_eV": 0.9}, "HSE06": {"program": "our DFT code", "charge": -1, "energy_eV": 1.02, "by_charge_with_fermi_level_at_valence_band_top_eV": {"0": 1.48, "−1": 1.7}}, "rev-vdW-DF2": {"program": "VASP, shifted towards our DFT code", "charge": -1, "energy_eV": 0.96}, "agreement": {"on_the_sign": "they agree", "spread_eV": 0.12, "spread_as_percent_of_the_mean_size": 12}}, "explaining_quantities": {"about": "These are for the first supercell, and the charges that came out stable, except those whose energy is only an estimate. Each functional relaxes from the last one's structure, and stops once it's predicted to gain under 8 meV more (16 in r²SCAN, after its first step), so distances may be a few hundredths of an Å off its own minimum, or still the last one's. One k-point can split bonds that should be equal, by as much as 6% for a soft centre in a narrow gap, and so a splitting of that size doesn't show a real distortion. A guest's move off its site may be false too. Orbitals are Kohn–Sham ones at the supercell's one k-point, which misses the band edges, and count from that functional's own valence-band top with no correction for the cell's charge, so they aren't transition levels. The nearest atoms needn't all be bonded.", "host_band_edges_on_r²SCAN's_structure_with_the_mean_potentials_aligned": {"r²SCAN": {"valence_band_top_eV": 0.0, "conduction_band_bottom_eV": 0.93}, "HSE06": {"valence_band_top_eV": -0.17, "conduction_band_bottom_eV": 1.19}}, "host_static_permittivity_in_r²SCAN_principal_values": [13.6, 13.6, 13.6], "r²SCAN": {"moments_and_shares": "within VASP's atomic spheres", "nearest_atoms_of_the_replaced_atom_Å": {"As": [2.45, 2.45, 2.45, 2.45]}, "by_charge": {"-1": {"nearest_atoms_Å": {"As": [2.56, 2.56, 2.57, 2.57]}, "guest_off_its_site_Å": 0.03, "largest_move_of_a_host_atom_Å": 0.12, "the_cell's_moment_μB": 0, "highest_filled_orbital": {"eV": 0.07, "percent_on_the_guest": 4}, "lowest_empty_orbital": {"eV": 1.9, "percent_on_the_guest": 0}}}}, "HSE06": {"moments_and_shares": "Hirshfeld's and Voronoi's, in our DFT code", "nearest_atoms_of_the_replaced_atom_Å": {"As": [2.45, 2.45, 2.45, 2.45]}, "by_charge": {"0": {"nearest_atoms_Å": {"As": [2.55, 2.55, 2.6, 2.6]}, "guest_off_its_site_Å": 0.02, "largest_move_of_a_host_atom_Å": 0.14, "the_cell's_moment_μB": 1, "moment_on_the_guest_μB": 0.05, "highest_filled_orbital": {"eV": -0.08, "percent_on_the_guest": 2}, "lowest_empty_orbital": {"eV": 0.31, "percent_on_the_guest": 5}}, "-1": {"nearest_atoms_Å": {"As": [2.54, 2.54, 2.55, 2.55]}, "guest_off_its_site_Å": 0.03, "largest_move_of_a_host_atom_Å": 0.1, "the_cell's_moment_μB": 0, "highest_filled_orbital": {"eV": -0.03, "percent_on_the_guest": 4}, "lowest_empty_orbital": {"eV": 2.34, "percent_on_the_guest": 0}}}}, "DD-RSH-CAM": {"moments_and_shares": "Hirshfeld's and Voronoi's, in our DFT code", "nearest_atoms_of_the_replaced_atom_Å": {"As": [2.45, 2.45, 2.45, 2.45]}, "by_charge": {"0": {"nearest_atoms_Å": {"As": [2.55, 2.55, 2.6, 2.6]}, "guest_off_its_site_Å": 0.02, "largest_move_of_a_host_atom_Å": 0.14, "the_cell's_moment_μB": 1, "moment_on_the_guest_μB": 0.05, "highest_filled_orbital": {"eV": -0.06, "percent_on_the_guest": 3}, "lowest_empty_orbital": {"eV": 0.42, "percent_on_the_guest": 5}}, "-1": {"nearest_atoms_Å": {"As": [2.54, 2.55, 2.55, 2.55]}, "guest_off_its_site_Å": 0.03, "largest_move_of_a_host_atom_Å": 0.11, "the_cell's_moment_μB": 0, "highest_filled_orbital": {"eV": -0.01, "percent_on_the_guest": 4}, "lowest_empty_orbital": {"eV": 2.41, "percent_on_the_guest": 0}}}}}, "structure": {"host": {"relaxed_in": "r²SCAN", "relaxed_by": "our DFT code", "cell": {"a": 5.668}, "sites": [["Ga", "4a", 0, 0, 0], ["As", "4c", 0.25, 0.25, 0.25]], "starting_structure": "a measured one from the Crystallography Open Database"}, "defect_in_r²SCAN": {"supercell_vectors_Å": [[-8.502, 0.0, 8.502], [0.0, 8.502, 8.502], [-8.502, 8.502, 0.0]], "the_16_nearest_atoms_from_the_guest_by_charge_Å": {"-1": [["As", -1.48, 1.46, -1.49], ["As", 1.49, 1.46, 1.49], ["As", -1.47, -1.5, 1.48], ["As", 1.48, -1.5, -1.48], ["Ga", -2.84, 2.81, -0.02], ["Ga", -0.02, 2.81, -2.84], ["Ga", 0.03, 2.81, 2.84], ["Ga", 2.85, 2.81, 0.03], ["Ga", -2.83, 0.0, -2.84], ["Ga", 2.84, 0.0, 2.84], ["Ga", -2.84, -0.05, 2.85], ["Ga", 2.85, -0.05, -2.84], ["Ga", -2.83, -2.86, 0.03], ["Ga", 0.03, -2.86, -2.83], ["Ga", -0.02, -2.86, 2.84], ["Ga", 2.84, -2.86, -0.03]]}}}, "notes": {"on all the methods": ["Charges from +1 to −1 were calculated, in a supercell of 54 atoms whose images lie 12.0 Å apart. There, at one mean-value k-point, away from Γ, VASP relaxed twelve defect structures with PBEsol, and then, with r²SCAN, the best at each charge that the defect held. A relaxation stops, often at its first step in the second functional, once it is predicted to gain under 4 meV more in the first or 8 meV in the second (16 after its first step), and that gain is counted. One that runs out of steps may have up to 50 meV left. The size correction (after Kumagai and Oba) uses a static permittivity of 13.6. Of the structures in PBEsol, 4 began from random distortions, at a charge of −1. Where PBEsol left other forms near the best there, the lowest few were relaxed in r²SCAN too. That stage found no clearly lower state that is counted.", "Only the nearest neighbours are listed, so longer bonds may be left out.", "Every value leaves out spin–orbit coupling, which in r²SCAN narrows the host's gap by 0.11 eV (11%).", "The host was relaxed with its symmetry kept. On a coarser k-mesh that both codes took, VASP's gap with the supercell's PAW files differs from our DFT code's in HSE06 by −0.016 eV (−1.2%), and in DD-RSH-CAM by −0.075 eV (−4.7%). The conduction-band bottom is set by our DFT code's gap, so depths below it from VASP's cells would change by as much against VASP's own.", "DD-RSH-CAM's share of exact exchange comes from the electronic permittivity in r²SCAN, and wasn't made self-consistent. Fitted to the screening in the random-phase approximation on r²SCAN's bands, its inverse range is 1.20 Å⁻¹.", "The search can still miss a lower structure. In 91 settled defects of a random sample, twelve further random starting structures at each charge that they held lowered the least energy at some Fermi level by over 0.1 eV in 11, in r²SCAN's first supercell. The median of those falls was 0.4 eV (17% of the gap), and the largest 1.9 eV. Counting unstable charges too, 27 of 424 states fell by over 0.1 eV. This record's values include no such further random structures.", "To scale any error here, 0.1 eV is 7.4% of this crystal's gap in HSE06. The tests and other runs of ours that the methods' notes cite mostly used earlier builds of the programs."], "on r²SCAN": ["Aligned by the mean electrostatic potential, HSE06's valence-band top lies 0.17 eV below r²SCAN's, and its conduction-band bottom 0.25 eV above r²SCAN's, whose gap is 0.93 eV with the supercell's settings. Unless it is said below, a deep level stays put while those edges move, so its depth changes by that edge's shift.", "With r²SCAN, VASP also relaxed the states that are stable or nearly so in a larger supercell, of 128 atoms whose images lie 16.0 Å apart, and corrected them likewise. That changed their energies by −0.07 eV at −1. In that cell they and the perfect crystal were last relaxed with four k-points in place of one, which by itself changed their energies by up to 0.01 eV. The results include those changes, while the structures are the first cell's. Any other charge takes the change of the nearest one that was repeated. Counting from the valence-band top, the first cell alone gave (0/−1) shallow, about 0.03 eV from the valence-band top by a hydrogen-like model.", "The level (0/−1) is shallow: no deeper state of its hole was found by a search that began in PBEsol, and a hydrogen-like model with a calculated band mass of 0.41 free-electron masses binds it by roughly 0.03 eV.", "At a charge of −1, it has 4 As at 2.57 Å, where Ga had 4 As at 2.45 Å.", "With the Fermi level less than 0.35 eV below the conduction-band bottom its energy is below zero, so it would form until it had pushed the Fermi level back.", "The chemical potentials rest on energies at 0 K in r²SCAN, by our DFT code, of the elements, the host and any competing phases, each relaxed within its symmetry and searched for lower magnetic states in small cells. Those phases were picked from lists of known and predicted crystals by earlier calculations and learned potentials' estimates, so one may have been missed. Unmeasured cells that seem to be only the host with a little of the guest weren't counted."], "on HSE06": ["Our DFT code then relaxed the perfect cell and two of the defect's structures in HSE06, on the same lattice. The perfect cell's atoms hardly moved. The valence-band top is the perfect cell's highest level, moved by HSE06's step from its k-point to the true top, and the gap of 1.4 eV is HSE06's by our DFT code.", "A carrier is widely spread in the hybrid. In so small a cell such a hole's exchange with itself and the size correction tend to make its level too deep, and it may really be shallow.", "At each structure's end our DFT code searched for a lower electronic state, with the net spin free. The atoms were held in that search, so it can miss a state that is lower only once they have moved. For the states that count it found none more than 0.03 eV lower.", "With r²SCAN, VASP also relaxed the states that are stable or nearly so in a larger supercell, of 128 atoms whose images lie 16.0 Å apart, and corrected them likewise. That changed their energies by −0.07 eV at −1. In that cell they and the perfect crystal were last relaxed with four k-points in place of one, which by itself changed their energies by up to 0.01 eV. HSE06 wasn't run in that cell, and its energies at those charges are given the same changes. Any other charge takes the change of the nearest one that was repeated.", "As the Fermi level rises through the gap, the defect's charge goes from 0 to −1. (0/−1) lies 0.22 eV above the valence-band top and 1.13 eV below the conduction-band bottom. No positive state was found to be stable in the gap.", "Counting from the valence-band top, the study from r²SCAN's energies, in the same gap, has (0/−1) shallow, about 0.03 eV from the valence-band top by a hydrogen-like model.", "At a charge of −1, it has 4 As at 2.55 Å, where Ga had 4 As at 2.45 Å. At a charge of 0, with one unpaired electron and 36% of the atoms' spin on three As, it has 4 As at 2.55 to 2.60 Å, where Ga had 4 As at 2.45 Å.", "The defect's own relaxation in HSE06 gained 0.01 eV at 0 and 0.00 eV at −1. At a charge of 0 a carrier has a wide orbital, which in so small a cell gains up to 0.11 eV too much by exchange with itself, so it may be bound that much less.", "The following capture's numbers are only for information, and aren't settled, since a carrier has a wide orbital, which so small a cell confines. At a charge of 0 the defect can capture an electron from the conduction-band bottom, which frees 1.13 eV. The atoms then move, by 1.2 amu^½ Å in mass-weighted distance, and give 0.09 eV to phonons, so the emission peaks at 1.04 eV. Of that relaxation, 0.03 eV is the correction for the cell's size, mostly for the ions' polarisation beyond it. The motion and its forces are only those within the cell. They relax too little within the cell for the phonons' energy to be told from noise, but by a classical estimate the band is 0.16 eV wide at half its height at 300 K. As it came, that energy is 27 meV, for a Huang–Rhys factor of 3.5, which is only for information. The two states' parabolas cross 2.9 eV up, which is the classical barrier to capture without light. Any error in HSE06's gap passes into these energies."], "on DD-RSH-CAM": ["Our DFT code then relaxed the perfect cell and two of the defect's structures in DD-RSH-CAM, on the same lattice. The perfect cell's atoms hardly moved. The valence-band top is the perfect cell's highest level, moved by DD-RSH-CAM's step from its k-point to the true top, and the gap of 1.6 eV is DD-RSH-CAM's by our DFT code. DD-RSH-CAM's share of exact exchange falls from 100% at short range to 9% at long range, which is the inverse of the crystal's electronic permittivity, and is half way between at 0.4 Å.", "A carrier is widely spread in the hybrid. In so small a cell such a hole's exchange with itself and the size correction tend to make its level too deep, and it may really be shallow.", "At each structure's end our DFT code searched for a lower electronic state, with the net spin free. The atoms were held in that search, so it can miss a state that is lower only once they have moved. For the states that count it found none more than 0.03 eV lower.", "With r²SCAN, VASP also relaxed the states that are stable or nearly so in a larger supercell, of 128 atoms whose images lie 16.0 Å apart, and corrected them likewise. That changed their energies by −0.07 eV at −1. In that cell they and the perfect crystal were last relaxed with four k-points in place of one, which by itself changed their energies by up to 0.01 eV. DD-RSH-CAM wasn't run in that cell, and its energies at those charges are given the same changes. Any other charge takes the change of the nearest one that was repeated.", "As the Fermi level rises through the gap, the defect's charge goes from 0 to −1. (0/−1) lies 0.29 eV above the valence-band top and 1.28 eV below the conduction-band bottom. No positive state was found to be stable in the gap.", "Counting from the valence-band top, the study from r²SCAN's energies, in HSE06's gap of 1.4 eV, has (0/−1) shallow, about 0.03 eV from the valence-band top by a hydrogen-like model.", "At a charge of −1, it has 4 As at 2.55 Å, where Ga had 4 As at 2.45 Å. At a charge of 0, with one unpaired electron and 36% of the atoms' spin on three As, it has 4 As at 2.55 to 2.60 Å, where Ga had 4 As at 2.45 Å.", "The defect's own relaxation in DD-RSH-CAM gained 0.01 eV at 0 and 0.00 eV at −1. At a charge of 0 a carrier has a wide orbital, which in so small a cell gains up to 0.15 eV too much by exchange with itself, so it may be bound that much less.", "The following capture's numbers are only for information, and aren't settled, since a carrier has a wide orbital, which so small a cell confines. At a charge of 0 the defect can capture an electron from the conduction-band bottom, which frees 1.28 eV. The atoms then move, by 1.3 amu^½ Å in mass-weighted distance, and give 0.09 eV to phonons, so the emission peaks at 1.19 eV. Of that relaxation, 0.03 eV is the correction for the cell's size, mostly for the ions' polarisation beyond it. The motion and its forces are only those within the cell. They relax too little within the cell for the phonons' energy to be told from noise, but by a classical estimate the band is 0.16 eV wide at half its height at 300 K. As it came, that energy is 27 meV, for a Huang–Rhys factor of 3.4, which is only for information. The two states' parabolas cross 3.9 eV up, which is the classical barrier to capture without light. Any error in DD-RSH-CAM's gap passes into these energies."]}, "run_times": ["HSE06 single point, with a search for lower states, in our DFT code (54 atoms): 153 s on 8 vCPUs (AMD EPYC).", "HSE06 relaxation, with a search for lower states, in our DFT code (54 atoms): 97 s on 8 vCPUs (AMD EPYC).", "HSE06 band edges of the host in our DFT code (2 atoms): 4 s on 16 vCPUs (AMD EPYC).", "HSE06 relaxation, with a search for lower states, in our DFT code, 2 runs (54 atoms): 16 to 22 s each on one H200.", "DD-RSH-CAM single point, with a search for lower states, in our DFT code, 2 runs (54 atoms): 167 to 197 s each on 8 vCPUs (AMD EPYC).", "DD-RSH-CAM relaxation, with a search for lower states, in our DFT code (54 atoms): 93 s on 8 vCPUs (AMD EPYC).", "DD-RSH-CAM band edges of the host in our DFT code (2 atoms): 6 s on 16 vCPUs (AMD EPYC).", "DD-RSH-CAM relaxation, with a search for lower states, in our DFT code, 2 runs (54 atoms): 24 to 28 s each on one H200.", "HSE06 single point, with a search for lower states, in our DFT code (54 atoms): 11 s on one H200.", "HSE06 single point of a reference in our DFT code, 2 runs (2 to 4 atoms): 17 to 23 s each on 8 vCPUs (AMD EPYC).", "r²SCAN single point, with a search for lower states, in our DFT code, 2 runs (54 atoms): 32 to 87 s each on 8 vCPUs (AMD EPYC, Intel Xeon).", "r²SCAN single point of a reference in our DFT code, 2 runs (2 to 4 atoms): 4 to 5 s each on 8 vCPUs (AMD EPYC)."]}